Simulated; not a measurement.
{"formula": "Rb2KPaCl8", "space_group": "P2/m", "property": "electric field gradients and quadrupole couplings", "method": {"name": "r²SCAN+rVV10", "program": "dft", "known_error": "In our tests on 74 crystals, 83 quadrupole couplings of various elements lay typically 10% from the measured ones, and within 25% four times in five, though small ones can be far off."}, "notes": ["The gradients are for atoms at rest. Vzz is the tensor's principal value of largest size. A coupling is the size of eQVzz/h, for the isotope's tabulated quadrupole moment Q (Stone, IAEA, INDC(NDS)-0833, 2021). A site's number counts its element's sites in the structure's order.", "Spin–orbit coupling is left out, which can move the gradients at and beside Pa. In our tests it moved some heavy elements' by next to nothing, and Bi's in Bi₂Se₃ by over half.", "The remaining notes are on the crystal's structure and ground state.", "Few compounds of Pa have been made, so a missing competing phase is likelier than usual.", "Where empty 5f levels set the gap, that in r²SCAN+rVV10 can be far narrower than a hybrid functional's, and we haven't tested it against measurement.", "With spin–orbit coupling a gap in r²SCAN+rVV10 is usually too narrow, so it needn't be nearer the real one than the gap without."], "caution": "Some of these results are doubtful; see the notes after them.", "values": {"sites": {"Rb": {"Vzz_1e21_V_per_m2": 5.45, "asymmetry": 0.21, "isotope": "87Rb", "quadrupole_coupling_size_MHz": 17.6, "highest_NQR_line_MHz": 8.86}, "K": {"Vzz_1e21_V_per_m2": -3.05, "asymmetry": 0.38, "isotope": "39K", "quadrupole_coupling_size_MHz": 4.44, "highest_NQR_line_MHz": 2.27}, "Pa": {"Vzz_1e21_V_per_m2": null}, "Cl1": {"Vzz_1e21_V_per_m2": -2.55, "asymmetry": 1.0, "isotope": "35Cl", "quadrupole_coupling_size_MHz": 5.04, "highest_NQR_line_MHz": 2.91}, "Cl2": {"Vzz_1e21_V_per_m2": 4.1, "asymmetry": 0.09, "Vzz_axis": "towards a neighbouring Pa", "isotope": "35Cl", "quadrupole_coupling_size_MHz": 8.1, "highest_NQR_line_MHz": 4.05}, "Cl3": {"Vzz_1e21_V_per_m2": 4.37, "asymmetry": 0.09, "Vzz_axis": "towards a neighbouring Pa", "isotope": "35Cl", "quadrupole_coupling_size_MHz": 8.62, "highest_NQR_line_MHz": 4.32}}}, "structure": {"cell": {"a": 5.659, "b": 9.829, "c": 7.593, "beta": 105.89}, "sites": [["Rb", "2i", 0, 0.2314, 0], ["K", "1g", 0.5, 0, 0.5], ["Pa", "1h", 0.5, 0.5, 0.5], ["Cl", "2m", -0.0504, 0, 0.2591], ["Cl", "2n", 0.0662, 0.5, 0.2847], ["Cl", "4o", 0.422, 0.3081, 0.706]], "relaxed_in": "r²SCAN+rVV10", "starting_structure": "a calculated one from the Alexandria database"}, "ground_state": {"method": "r²SCAN+rVV10", "program": "dft", "energy_above_hull_meV_per_atom": 103, "magnetic_order": "none"}, "notes_on_the_results": {"notes": ["In 10²¹ V/m², Vzz comes out as +30.7 (asymmetry 0.24) at Pa. That isn't given as a value, since the f shell may be partly filled, and this calculation can't be relied on for which of its orbitals are filled.", "By Löwdin's projections, Cl1's p orbital along the axis of Vzz holds 1.95 electrons, and the two across it 1.94 each on average; Cl2's p orbital along the axis of Vzz holds 1.71 electrons, and the two across it 1.81 each on average; Cl3's p orbital along the axis of Vzz holds 1.70 electrons, and the two across it 1.81 each on average. These counts move charge from anions to cations, so they compare only between sites with like neighbours, and to about 0.03 electron. In our tests an imbalance of under 0.2 electron followed the gradient poorly.", "Where the asymmetry is near 1, Vzz's sign and axis say little.", "The remaining notes are on the crystal's structure and ground state.", "The crystal's relaxation moved far from the starting structure."]}, "run_times": {"this_property": ["r²SCAN+rVV10 single point with electric field gradients (12 atoms, 108 k-points): 13 s on 16 vCPUs (Intel Xeon).", "r²SCAN+rVV10 single point (12 atoms, 108 k-points): 10 s on 16 vCPUs (Intel Xeon).", "Together these used 6.1 vCPU-minutes."]}}